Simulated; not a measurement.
{"formula": "Sc2Zr3In3", "space_group": "Pmmm", "property": "relaxed structure and formation energy", "method": {"name": "r²SCAN", "program": "dft", "known_error": "On alloys and other crystals with few anions or none in our tests, it missed measured formation enthalpies by 0.05 eV per atom and volumes by 1.5% on average. Its competing phases and elements may have used any of our builds. Put on one zero, their energies agreed within 0.13 meV per atom in nine of ten, but about one magnetic run in fifty ended in another state."}, "notes": ["A learned potential took the relaxation's first steps, and DFT finished it. No distortion of lower symmetry was looked for, except any that an order of spins or orbitals brings, so the crystal may be unstable against one.", "The hull is built from a list of measured and predicted phases of these elements, in the same method. Most of those were relaxed by a learned potential and then loosely by DFT, which in a few left the potential's cell as it was.", "In our tests the cohesive energies of 22 transition metals missed by 0.4 eV per atom on average, and a compound carries its elements' errors in proportion.", "The states at the Fermi level are averaged over about 0.1 eV.", "A label such as Zr1 counts that element's sites, in the structure's order.", "The formation energy is relative to hcp Sc (ferromagnetic in r²SCAN, unlike the real metal; the moments lower that metal by about 40 meV per Sc atom), ω-Zr (lower in r²SCAN than its usual form) and tetragonal In.", "Our list of phases has no other structure of this formula, so none was compared."], "caution": "Some of these results are doubtful; see the notes after them.", "values": {"formation_energy_eV_per_atom": -0.372, "energy_above_hull_meV_per_atom": 55, "cohesive_energy_eV_per_atom": 4.41, "band_gap_eV": 0.0, "states_at_fermi_level_per_eV_per_atom": 0.84, "unenhanced_sommerfeld_coefficient_mJ_per_K2_per_mol_of_atoms": 1.99, "density_g_per_cm3": 6.57, "volume_Å3_per_atom": 22.38, "magnetic_order": "antiferromagnetic", "kind_of_order_is_decided_in_this_method": true, "net_moment_μB_per_formula_unit": 0.0, "dimensions_of_bonding": 3, "is_polar": false, "nearest_neighbours_Å": {"Zr–In": 3.1, "Sc–In": 3.12, "Zr–Zr": 3.17}, "neighbours": {"Sc": "6 In (2 at 3.12, 2 at 3.14 and 2 at 3.15 Å) and 6 Zr (2 at 3.17 and 4 at 3.21 Å) [cuboctahedron]", "Zr1": "4 Zr at 3.17 Å, 4 Sc at 3.17 Å and 4 In at 3.21 Å [cuboctahedron]", "Zr2": "6 In (2 at 3.10, 2 at 3.12 and 2 at 3.18 Å), 2 Zr at 3.17 Å and 4 Sc at 3.21 Å [cuboctahedron]", "In1": "4 Sc at 3.15 Å and 8 Zr (4 at 3.18 and 4 at 3.21 Å) [cuboctahedron]", "In2": "4 Sc at 3.12 Å, 4 Zr at 3.12 Å and 4 In at 3.21 Å [cuboctahedron]", "In3": "4 Zr at 3.10 Å, 4 Sc at 3.14 Å and 4 In at 3.21 Å [cuboctahedron]"}, "lowest_mixture_of_other_formulas": [{"formula": "ScIn", "space_group": "P4/mmm", "share_of_atoms": 0.5, "formation_energy_eV_per_atom": -0.556, "structure_is_from": "the Materials Project"}, {"formula": "Zr3In", "space_group": "Pm-3m", "share_of_atoms": 0.5, "formation_energy_eV_per_atom": -0.298, "structure_is_from": "the Materials Project"}], "energy_above_that_mixture_meV_per_atom": 55}, "structure": {"cell": {"a": 4.514, "b": 4.559, "c": 8.701}, "sites": [["Sc", "2q", 0, 0, 0.2526], ["Zr", "1e", 0, 0.5, 0], ["Zr", "2t", 0.5, 0.5, 0.2551], ["In", "1b", 0.5, 0, 0], ["In", "1d", 0.5, 0, 0.5], ["In", "1g", 0, 0.5, 0.5]], "relaxed_in": "r²SCAN", "before_relaxation": {"source": "a calculated one from the Alexandria database", "space_group": "Pmmm", "cell": {"a": 4.527, "b": 4.591, "c": 8.626}, "sites": [["Sc", "2q", 0, 0, 0.2524], ["Zr", "1e", 0, 0.5, 0], ["Zr", "2t", 0.5, 0.5, 0.2525], ["In", "1b", 0.5, 0, 0], ["In", "1d", 0.5, 0, 0.5], ["In", "1g", 0, 0.5, 0.5]]}}, "notes_on_the_results": {"notes": ["DFT often gives a metal weak moments that the real one lacks, so this one's may not be real."]}, "run_times": {"relaxation_and_ground_state": ["The learned potential PET-MAD, first guess at the structure, which DFT may not use (8 atoms): 11 s on 4 vCPUs (AMD EPYC).", "r²SCAN single point, 12 runs (8 atoms): from 10 s (180 k-points, light settings) to 30 s (180 k-points, spin-polarised, light settings) on 4 vCPUs (AMD EPYC), summing to 4.5 min.", "r²SCAN single point, 23 runs (spin-polarised): from 14 s (16 atoms, 98 k-points, light settings) to 71 s (16 atoms, 108 k-points, light settings) on 16 vCPUs (AMD EPYC), summing to 12 min.", "r²SCAN relaxation, 2 runs (spin-polarised): 21 s (8 atoms, 216 k-points, 5 steps) and 75 s (16 atoms, 270 k-points, 6 steps) on 16 vCPUs (AMD EPYC).", "r²SCAN single point, 2 runs (8 atoms, 180 k-points, spin-polarised, light settings): 2.0 to 3.0 min each on 4 vCPUs (AMD EPYC).", "r²SCAN single point, 8 runs (16 atoms, spin-polarised, light settings): from 35 s (90 k-points) to 2.3 min (108 k-points) on 16 vCPUs (AMD EPYC), summing to 9.4 min.", "r²SCAN single point with band energies (16 atoms, 270 k-points, bands at 137 k-points, spin-polarised): 62 s on 16 vCPUs (AMD EPYC).", "Together these used 7.1 vCPU-hours."]}}